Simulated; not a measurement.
{"formula": "C15H18ClNO4S", "space_group": "P2_1", "property": "spin–orbit splittings at the band edges", "method": {"name": "r²SCAN with spin–orbit coupling", "program": "dft", "known_error": "In our tests on 11 semiconductors with no atom heavier than tellurium, r²SCAN's split-off energies were typically 5% under the measured ones (in Carrier and Wei, arXiv:cond-mat/0403409), while its gaps are usually too narrow, and its spin splittings have had only one test against measurement (Sakano et al., arXiv:1205.3005)."}, "notes": ["The bands, and so the gap, were made self-consistent with spin–orbit coupling, with no atom moved.", "Coordinates of k are in the reciprocal axes of the conventional cell.", "The remaining notes are on the crystal's structure and ground state.", "In a crystal of molecules, the gap in r²SCAN+rVV10 was typically 35 to 45% narrower than by G₀W₀ in our tests."], "structure": {"cell": {"a": 6.254, "b": 10.529, "c": 12.053, "beta": 93.85}, "sites": [["C", "2a", -0.0127, 0.0073, 0.3702], ["C", "2a", 0.0304, 0.0132, 0.0148], ["C", "2a", 0.0199, 0.1372, 0.3838], ["C", "2a", 0.1437, 0.9351, 0.3231], ["C", "2a", 0.211, 0.4915, -0.0095], ["C", "2a", 0.2062, 0.194, 0.3507], ["C", "2a", 0.2208, 0.3987, 0.1761], ["C", "2a", 0.2412, 0.3331, 0.372], ["C", "2a", 0.2755, 0.3732, 0.9289], ["C", "2a", 0.2971, 0.9608, 0.7299], ["C", "2a", 0.3302, 0.9906, 0.2887], ["C", "2a", 0.3228, 0.6084, 0.949], ["C", "2a", 0.3607, 0.1202, 0.3032], ["C", "2a", 0.4845, 0.5, 0.3079], ["C", "2a", 0.4943, 0.5146, 0.4339], ["H", "2a", 0.0706, 0.0777, 0.9482], ["H", "2a", 0.0797, 0.0582, 0.094], ["H", "2a", 0.1014, 0.6947, 0.5798], ["H", "2a", 0.1193, 0.9252, 1.0071], ["H", "2a", 0.0934, 0.3761, 0.3984], ["H", "2a", 0.1574, 0.4619, 0.6045], ["H", "2a", 0.2002, 0.2888, 0.9609], ["H", "2a", 0.1483, 0.8373, 0.8092], ["H", "2a", 0.2243, 0.3826, 0.841], ["H", "2a", 0.2763, 0.6928, -0.0059], ["H", "2a", 0.2744, 0.6221, 0.8612], ["H", "2a", 0.368, 0.578, 0.4589], ["H", "2a", 0.3501, 0.0497, 0.5339], ["H", "2a", 0.4494, 0.3616, 0.9371], ["H", "2a", 0.449, 0.9327, 0.2513], ["H", "2a", 0.445, 0.5912, 0.2685], ["H", "2a", 0.5048, 0.1654, 0.277], ["H", "2a", 0.4968, 0.5979, 0.9585], ["O", "2a", 0.0795, 0.3204, 0.1494], ["O", "2a", 0.1394, 0.026, 0.7086], ["O", "2a", 0.2995, 0.4827, 0.1074], ["O", "2a", 0.298, 0.8531, 0.7857], ["N", "2a", 0.3169, 0.4076, 0.2795], ["S", "2a", 0.452, 0.3546, 0.4832], ["Cl", "2a", 0.101, 0.7732, 0.3062]], "relaxed_in": "r²SCAN+rVV10", "starting_structure": "a measured one from the Crystallography Open Database"}, "values": {"r²SCAN_gap_without_the_coupling_eV": 4.04, "r²SCAN_gap_with_the_coupling_eV": 4.04, "valence_top_at": "near k = (0.42, 0, −0.5)", "conduction_bottom_at": "zone-boundary point k = (0.5, 0, 0)", "valence_spin_splitting_meV": 1, "valence_spin_splitting_coefficient_α_eV_Å": "under 0.05", "conduction_spin_splitting_meV": 0, "conduction_spin_splitting_coefficient_α_eV_Å": "under 0.05"}, "ground_state": {"method": "r²SCAN+rVV10", "program": "dft", "energy_above_hull_meV_per_atom": 191, "magnetic_order": "none"}, "notes_on_the_results": {"notes": ["Without the coupling, neither edge is a threefold level that lies clear of the other bands, so no split-off energy is given.", "Spins at the valence edge: the band's two branches lie 1.3 meV apart. The edge lies 0.084 Å⁻¹ from the zone-boundary point k = (0.5, 0, −0.5), where time reversal makes them meet, and under 1 meV higher than the band there. Near that point they have no splitting that is linear in k, or one with a coefficient under 0.05 eV Å. The fit gives about 0.008, which is too small to be resolved here.", "Spins at the conduction edge: the band's two branches lie within 1 meV of each other. Near the zone-boundary point k = (0.5, 0, 0) they have no splitting that is linear in k, or one with a coefficient under 0.05 eV Å.", "The remaining notes are on the crystal's structure and ground state.", "Its volume ends 7% smaller than in the measured structure from which it began. The calculation leaves out thermal and zero-point expansion."]}, "run_times": {"this_property": ["r²SCAN single point, 2 runs (80 atoms): 14 s (16 k-points) and 42 s (54 k-points) on 16 vCPUs (Intel Xeon).", "r²SCAN single point with band energies, 2 runs (80 atoms, 16 k-points): 20 s (bands at 20 k-points) and 47 s (bands at 61 k-points) on 16 vCPUs (AMD EPYC).", "r²SCAN+SOC single point with band energies (80 atoms, 16 k-points, with a search for the band edges over many further k-points): 6.2 min on 16 vCPUs (Intel Xeon).", "Together these used 2.2 vCPU-hours."]}}